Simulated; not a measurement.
{"formula": "Zr5SiSb3", "space_group": "P6_3/mcm", "property": "electron–phonon coupling and superconductivity", "method": {"name": "Harmonic phonons and their coupling to the electrons by linear response in PBEsol, with spin–orbit coupling, and then the isotropic Eliashberg equations, with an assumed μ* of 0.13, the conventional value (arXiv:cond-mat/9604124), which we take at the phonons' root mean square energy", "program": "dft", "known_error": "In our tests on 11 heavy superconductors it gave 0.4 to 3.4 times the measured transition temperatures, and typically 0.8 times."}, "notes": ["The mesh of phonons stands for a supercell 12 Å wide. The electrons' smearing of 0.4 eV, with which the phonons were calculated, can hide a weak charge-density wave. For the sums over the Fermi surface, the phonons and their coupling were interpolated onto a much denser mesh.", "A transition temperature of zero means that none was found down to 0.1 K.", "It's in PBEsol since we don't run r²SCAN's linear response with spin–orbit coupling."], "caution": "Some of these results are doubtful; see the notes after them.", "structure": {"cell": {"a": 8.642, "c": 5.837}, "sites": [["Zr", "4d", "1/3", "2/3", 0], ["Zr", "6g", 0.26, 0, 0.25], ["Si", "2b", 0, 0, 0], ["Sb", "6g", 0.6047, 0, 0.25]], "relaxed_in": "r²SCAN", "starting_structure": "a calculated one from the Materials Project"}, "values": {"electron_phonon_coupling_lambda": 0.28, "lambda_by_the_element_that_moves": {"Zr": 0.16, "Si": 0.02, "Sb": 0.1}, "three_lowest_branches_share_of_lambda_percent": 8, "most_strongly_coupled_share_of_the_zone_that_gives_half_of_lambda_percent": 47, "superconducting_temperature_K": 0.0, "superconducting_temperature_at_other_mu_star_K": {"0.10": 0, "0.16": 0}, "superconducting_temperature_anisotropic_K": 0.0, "sommerfeld_coefficient_with_phonon_enhancement_mJ_per_K2_per_mol_of_formula_units": 11, "states_of_both_spins_at_fermi_level_per_eV_per_atom": 0.42, "plasma_energy_eV": 2.4, "root_mean_square_fermi_speed_1e6_m_per_s": 0.32, "coupling_weighted_logarithmic_mean_phonon_energy_meV": 18, "coupling_weighted_root_mean_square_phonon_energy_meV": 21, "lambda_times_mean_square_phonon_energy_meV2": 120, "phonon_energy_below_which_half_of_lambda_lies_meV": 18, "highest_phonon_energy_meV": 47}, "ground_state": {"method": "r²SCAN", "program": "dft", "energy_above_hull_meV_per_atom": 0, "magnetic_order": "none"}, "notes_on_the_results": {"notes": ["The values aren't for the structure given, but for the one to which it relaxes again in PBEsol without spin–orbit coupling, where its volume is 3.0% smaller.", "With an eighth of the points on the mesh for the Fermi surface, λ comes out 1% higher. The full mesh's density of states is within 3% of the converged one. The phonons' own mesh wasn't refined."]}, "run_times": {"this_property": ["PBEsol single point, 2 runs (18 atoms): 10 s (36 k-points) and 21 s (324 k-points) on 4 vCPUs (AMD EPYC).", "PBEsol relaxation (18 atoms, 175 k-points, 5 steps): 10 s on 16 vCPUs (AMD EPYC).", "PBEsol+SOC DFPT electron–phonon coupling with its ground state, Boltzmann resistivity and Eliashberg equations (18 atoms, 6×6×6 k-mesh, 2×2×2 q-mesh, 14×14×14 fine k- and q-mesh): 1.9 h on 60 vCPUs (Intel Xeon).", "Together these used 117 vCPU-hours."]}}